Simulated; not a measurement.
{"formula": "Rb3Ti3O(PO4)3(P2O7)", "space_group": "Pca2_1", "property": "a calculation that gave no result", "of": "each d shell's own U and V, and the gap and moments with them", "method": {"name": "linear response for U and V, starting from the crystal as relaxed in r²SCAN", "program": "dft", "settings": {"element": "Ti"}, "in_general": "U, the repulsion within a d shell, and V, that with the ligands' p shells, come from their occupations' response to shifted levels, self-consistently in PBEsol, on the ground state's structure and magnetic order. A U belongs to its functional and orbitals, here the 2+ ions'. Gaps missed measured ones by 0.7 eV on average. A 3d oxide's valence top can be falsely O p, as in LiCoO₂. The DFT code calculates the states, their responses and each U and V. Our own scripts take means, gaps and orbitals' shares from its outputs, and the middle of any V that it gives only as a range."}, "notes": ["Its times may leave out other runs that it had begun."], "structure": {"cell": {"a": 18.358, "b": 6.316, "c": 14.847}, "sites": [["Rb", "4a", 0.1486, 0.1321, 0], ["Rb", "4a", 0.1534, 0.1291, 0.5536], ["Rb", "4a", 0.176, 0.1513, 0.2785], ["Ti", "4a", 0.0444, 0.7439, 0.1528], ["Ti", "4a", 0.0514, 0.7441, 0.3897], ["Ti", "4a", 0.1476, 0.7524, 0.7811], ["P", "4a", 0.0025, 0.2457, 0.4204], ["P", "4a", 0.0101, 0.755, 0.6236], ["P", "4a", 0.1024, 0.2547, 0.7775], ["P", "4a", 0.2225, 0.641, 0.1284], ["P", "4a", 0.2269, 0.6437, 0.4373], ["O", "4a", 0.0164, 0.7587, 0.0198], ["O", "4a", 0.0285, 0.759, 0.5236], ["O", "4a", 0.0358, 0.4407, 0.1469], ["O", "4a", 0.0393, 0.0562, 0.1481], ["O", "4a", 0.0487, 0.4408, 0.3974], ["O", "4a", 0.0509, 0.0558, 0.3958], ["O", "4a", 0.0537, 0.2527, 0.8612], ["O", "4a", 0.0593, 0.2512, 0.6895], ["O", "4a", 0.067, 0.7594, 0.8627], ["O", "4a", 0.0705, 0.7481, 0.2696], ["O", "4a", 0.0818, 0.762, 0.6781], ["O", "4a", 0.1477, 0.7469, 0.117], ["O", "4a", 0.1509, 0.4527, 0.7795], ["O", "4a", 0.1546, 0.0645, 0.7805], ["O", "4a", 0.1556, 0.755, 0.4124], ["O", "4a", 0.2112, 0.7593, 0.8881], ["O", "4a", 0.2219, 0.4058, 0.1316], ["O", "4a", 0.2277, 0.4089, 0.4316], ["O", "4a", 0.2341, 0.7237, 0.5405], ["O", "4a", 0.2358, 0.7554, 0.7039]], "relaxed_in": "r²SCAN", "starting_structure": "a measured one from the Crystallography Open Database"}, "notes_on_the_results": {"notes": ["The calculation needed more memory than a run is given here."]}, "run_times": {"this_calculation": ["PBEsol+U+V self-consistent Hubbard parameters by DFPT with ground states and bands, out of memory (124 atoms, 2 k-points, 2-point q-mesh): 2.3 h on 60 vCPUs (AMD EPYC)."]}}